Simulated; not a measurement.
{"formula": "Ba4HfAs4", "space_group": "P4_2/nmc", "property": "orbital make-up of the electronic states", "method": {"name": "r²SCAN+rVV10, with Löwdin's projections of the states", "program": "our DFT code", "known_error": "In our tests on 61 crystals, our DFT code and VASP agreed within 0.05 eV on a centre and 1 point on a share nine times in ten, but another choice of orbitals often changes a share by 10 to 60% of itself, and typically moves a centre by 0.1 eV, or by 0.3 for an early metal's d and 0.7 for a metal's p."}, "notes": ["Our DFT code projects the states on free atoms' orbitals, made orthogonal by Löwdin's method, and our own script averages over energy, so counts and shares are approximate.", "A shell's centre is the mean energy of the middle 80% of its filled states, over all its element's atoms, and its marks are the means around their 10% and 90% points. Its count includes its share of the bonds, so a formally empty shell has one too.", "Energies are from the valence-band top, and states are counted down to −17 eV. A shell may have gaps between its marks, so its centre is a mean and needn't be a level. Weight in a distant band can pull a mark far out, and the centre too.", "The shares of the highest filled and the lowest empty state are means over any states that are degenerate with them. Those within 0.3 eV can differ, since a flatter band nearby can outweigh that state.", "The rest of the states lies in shells that aren't named, such as most elements' outer s, or in no orbital, as between the atoms. Most metals' empty p shells aren't projected on, so their neighbours' counts and shares take in part of that weight.", "The empty d shell of Ba is projected on for the shares, and not for the counts.", "The d shell of Ba is wide enough to take in part of the neighbours' states, so its weight in the filled states can be too high.", "These states are calculated without spin–orbit coupling, which would split Ba 5p and Hf 5d."], "caution": "The crystal's structure or ground state is in some doubt; see the notes after the results.", "structure": {"origin_choice": 2, "cell": {"a": 9.409, "c": 7.109}, "sites": [["Ba", "8g", 0.25, 0.0255, 0.584], ["Hf", "2a", 0.75, 0.25, 0.75], ["As", "8g", 0.25, 0.5238, 0.0458]], "relaxed_in": "r²SCAN+rVV10", "starting_structure": "a calculated one from the Alexandria database"}, "values": {"filled_shells": {"Ba 5p": {"electrons_per_atom": 6.0, "centre_eV": -13.24, "lower_mark_eV": -13.5, "upper_mark_eV": -12.9}, "Hf 5d": {"electrons_per_atom": 3.0, "centre_eV": null, "lower_mark_eV": null, "upper_mark_eV": -1.1}, "As 4s": {"electrons_per_atom": 1.7, "centre_eV": -9.31, "lower_mark_eV": -10.2, "upper_mark_eV": -9.0}, "As 4p": {"electrons_per_atom": 4.6, "centre_eV": -1.3, "lower_mark_eV": -2.4, "upper_mark_eV": -0.4}}, "shares_within_0.3_eV_of_the_valence_band_top_percent": {"As 4p": 82, "Ba 5d": 12, "Hf 5d": 1, "the rest": 4}, "shares_within_0.3_eV_of_the_conduction_band_bottom_percent": {"Ba 5d": 82, "Hf 5d": 7, "As 4p": 4, "As 4s": 1, "the rest": 6}, "shares_of_the_highest_filled_state_percent": {"As 4p": 89, "Ba 5d": 6, "the rest": 5}, "shares_of_the_lowest_empty_state_percent": {"Ba 5d": 90, "Hf 5d": 3, "As 4p": 1, "As 4s": 1, "the rest": 5}}, "ground_state": {"method": "r²SCAN+rVV10", "program": "our DFT code", "energy_above_hull_meV_per_atom": 21, "magnetic_order": "none"}, "notes_on_the_results": {"notes": ["Part of Hf 5d lies far down, among the s bands, which pull its lower mark down to −7.6 eV, and can pull its centre too, which comes out at −2.04 eV, so neither is given as a value.", "The highest energy at which Ba 5p holds most of the states is −13.01 eV, and the next band begins 1.10 eV above that.", "The remaining notes are on the crystal's structure and ground state.", "The crystal lies 21 meV per atom above another structure of this formula, one built by analogy with a form of Ba₄TiAs₄, in space group P-43n.", "At its size, the gap in r²SCAN+rVV10 is typically 20 to 40% too narrow, by our tests, and can be under half the real one."]}, "run_times": {"this_property": ["Our DFT code, r²SCAN+rVV10 single point with density of states, 2 runs (18 atoms, 36 k-points, 288-point k-mesh for the density of states): 44 to 47 s each on 16 vCPUs (AMD EPYC).", "Of these, the runs added for the analysis of the shells (methods run: r²SCAN+rVV10) used 12 vCPU-minutes.", "Of these, the runs added for the analysis of the band edges (methods run: r²SCAN+rVV10) used 13 vCPU-minutes.", "A calculation may also rest on runs that weren't added for it."]}}